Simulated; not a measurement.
{"material": "amorphous Y₀.₈Sc₀.₂O₁.₀₉N₀.₂₇ on GaN", "family": "amorphous insulators on GaN and silicon carbide", "design": {"channel": "GaN", "host": "Y", "guest": "Sc", "share": 0.2, "nitrogen": 0.2}, "what": "one periodic stack of amorphous Y₀.₈Sc₀.₂O₁.₀₉N₀.₂₇ and GaN(0001), with two interfaces", "formula": "Ga120Sc9Y36H18N133O57", "method": "Quenched from the melt with the learned potential PET-MAD, and partly relaxed in r²SCAN with the channel's inner planes held. The barriers use this stack's line-up, HSE06 edges for the channel, and dielectric-dependent PBE0 edges for the vibrating glass. The channel is two mirrored halves, whose backs are capped with hydrogen and face each other across a gap.", "check_against_measurements": {"summary": "Barriers for holes were compared with 18 photoemission values from three groups, mostly of simple oxides on GaN. A change of insulator within one group's values was 0.63 eV off, against 1.03 eV for predicting no change, but among the metal oxides alone it was hardly better than predicting no change. Barriers for electrons failed the same check (1.6 eV off, no better than no change), and oxynitrides, the interface's own dipole and the other properties are unchecked.", "properties": {"barrier for holes": {"bar": "missed, with an error in a change of 0.63 eV, where 0.5 was allowed and predicting no change gives 1.03", "least_change_taken_as_resolved": "0.65 eV"}}, "failed": {"barrier for electrons": "an error in a change of 1.63 eV, against a bar of 0.50 and 1.60 for predicting no change"}}, "known_limit": "Against 12 measured cases on GaN and SiC, ten of this method's conduction edges were within about 0.8 eV, as often high as low. MgO's was about 3 eV too low, and that of an oxide of Al and Ti 1.5 eV too high. So a change in the barrier for electrons between insulators was no better than predicting none.", "caveats": ["By our own rule, a cell is partly crystallised if its cations' strongest Bragg peak is over half a perfect crystal's. Glassy ones have 0.15 to 0.4 of it, and some lie between.", "The hybrid's gaps of these glasses can miss those of real films by about 2 eV either way. Silica's is 9.9 eV against a measured 8.9 (Afanas'ev and Stesmans, 2000), and MgO's barriers on GaN are 2.3 eV for holes and 0.1 for electrons, against a measured 1.2 and 2.8 (Supardan and colleagues, 2019)."], "quench_ps": 13.8, "partly_crystallised": false, "strongest_bragg_peak_of_the_cations": 0.377, "barriers_ev": {"electrons": 1.42, "holes": -0.565}, "r2scan_gap_at_one_k_point_ev": 1.187, "largest_force_left_ev_angstrom": 0.061, "structure_from_learned_potential": {"lattice_angstrom": [[9.567, 5.524, 0.0], [-9.567, 5.524, 0.0], [0.0, 0.0, 47.623]], "sites_fractional": [["Ga", 0.0029, 0.4978, 0.5949], ["Ga", 0.1678, 0.8394, 0.5885], ["Ga", 0.9942, 0.9898, 0.5882], ["Ga", 0.1515, 0.3116, 0.5906], ["Ga", 0.326, 0.6644, 0.5886], ["Ga", 0.3554, 0.1707, 0.5921], ["Ga", 0.4843, 0.5034, 0.5897], ["Ga", 0.6688, 0.8341, 0.5886], ["Ga", 0.5212, 0.0088, 0.5893], ["Ga", 0.6652, 0.3379, 0.5809], ["Ga", 0.8234, 0.6561, 0.5898], ["Ga", 0.8112, 0.1629, 0.5866], ["N", 0.1608, 0.6668, 0.5766], ["N", 0.344, 0.0006, 0.5765], ["N", 0.1717, 0.1564, 0.5776], ["N", 0.3136, 0.4902, 0.5757], ["N", 0.4992, 0.8302, 0.5764], ["N", 0.5001, 0.3438, 0.5753], ["N", 0.6592, 0.6628, 0.5758], ["N", 0.8335, 0.0021, 0.5753], ["N", 0.66, 0.1742, 0.5699], ["N", 0.8395, 0.4991, 0.5765], ["N", 0.9927, 0.8241, 0.5755], ["N", 0.9915, 0.3268, 0.5777], ["Ga", 0.1654, 0.6664, 0.5353], ["Ga", 0.3354, 0.0006, 0.5352], ["Ga", 0.168, 0.1655, 0.5355], ["Ga", 0.3305, 0.4986, 0.5347], ["Ga", 0.4996, 0.833, 0.5348], ["Ga", 0.4977, 0.3342, 0.5338], ["Ga", 0.6656, 0.6659, 0.5348], ["Ga", 0.8337, 0.0001, 0.5342], ["Ga", 0.6658, 0.1662, 0.531], ["Ga", 0.8372, 0.502, 0.5344], ["Ga", 0.9992, 0.832, 0.5345], ["Ga", 0.9996, 0.3337, 0.5357], ["N", 0.0, 0.5, 0.5212], ["N", 0.1667, 0.8333, 0.5212], ["N", 0.0, 0.0, 0.5212], ["N", 0.1667, 0.3333, 0.5212], ["N", 0.3333, 0.6667, 0.5212], ["N", 0.3333, 0.1667, 0.5212], ["N", 0.5, 0.5, 0.5212], ["N", 0.6667, 0.8333, 0.5212], ["N", 0.5, 0.0, 0.5212], ["N", 0.6667, 0.3333, 0.5212], ["N", 0.8333, 0.6667, 0.5212], ["N", 0.8333, 0.1667, 0.5212], ["Ga", 0.0, 0.5, 0.4801], ["Ga", 0.1667, 0.8333, 0.4801], ["Ga", 0.0, 0.0, 0.4801], ["Ga", 0.1667, 0.3333, 0.4801], ["Ga", 0.3333, 0.6667, 0.4801], ["Ga", 0.3333, 0.1667, 0.4801], ["Ga", 0.5, 0.5, 0.4801], ["Ga", 0.6667, 0.8333, 0.4801], ["Ga", 0.5, 0.0, 0.4801], ["Ga", 0.6667, 0.3333, 0.4801], ["Ga", 0.8333, 0.6667, 0.4801], ["Ga", 0.8333, 0.1667, 0.4801], ["N", 0.1667, 0.6667, 0.4666], ["N", 0.3333, 1.0, 0.4666], ["N", 0.1667, 0.1667, 0.4666], ["N", 0.3333, 0.5, 0.4666], ["N", 0.5, 0.8333, 0.4666], ["N", 0.5, 0.3333, 0.4666], ["N", 0.6667, 0.6667, 0.4666], ["N", 0.8333, 1.0, 0.4666], ["N", 0.6667, 0.1667, 0.4666], ["N", 0.8333, 0.5, 0.4666], ["N", 0.0, 0.8333, 0.4666], ["N", 1.0, 0.3333, 0.4666], ["Ga", 0.1667, 0.6667, 0.4256], ["Ga", 0.3333, 1.0, 0.4256], ["Ga", 0.1667, 0.1667, 0.4256], ["Ga", 0.3333, 0.5, 0.4256], ["Ga", 0.5, 0.8333, 0.4256], ["Ga", 0.5, 0.3333, 0.4256], ["Ga", 0.6667, 0.6667, 0.4256], ["Ga", 0.8333, 1.0, 0.4256], ["Ga", 0.6667, 0.1667, 0.4256], ["Ga", 0.8333, 0.5, 0.4256], ["Ga", 0.0, 0.8333, 0.4256], ["Ga", 1.0, 0.3333, 0.4256], ["N", 0.0, 0.5, 0.4121], ["N", 0.1667, 0.8333, 0.4121], ["N", 0.0, 0.0, 0.4121], ["N", 0.1667, 0.3333, 0.4121], ["N", 0.3333, 0.6667, 0.4121], ["N", 0.3333, 0.1667, 0.4121], ["N", 0.5, 0.5, 0.4121], ["N", 0.6667, 0.8333, 0.4121], ["N", 0.5, 0.0, 0.4121], ["N", 0.6667, 0.3333, 0.4121], ["N", 0.8333, 0.6667, 0.4121], ["N", 0.8333, 0.1667, 0.4121], ["Ga", 0.0, 0.5, 0.371], ["Ga", 0.1667, 0.8333, 0.371], ["Ga", 0.0, 0.0, 0.371], ["Ga", 0.1667, 0.3333, 0.371], ["Ga", 0.3333, 0.6667, 0.371], ["Ga", 0.3333, 0.1667, 0.371], ["Ga", 0.5, 0.5, 0.371], ["Ga", 0.6667, 0.8333, 0.371], ["Ga", 0.5, 0.0, 0.371], ["Ga", 0.6667, 0.3333, 0.371], ["Ga", 0.8333, 0.6667, 0.371], ["Ga", 0.8333, 0.1667, 0.371], ["N", 0.1667, 0.6667, 0.3576], ["N", 0.3333, 1.0, 0.3576], ["N", 0.1667, 0.1667, 0.3576], ["N", 0.3333, 0.5, 0.3576], ["N", 0.5, 0.8333, 0.3576], ["N", 0.5, 0.3333, 0.3576], ["N", 0.6667, 0.6667, 0.3576], ["N", 0.8333, 1.0, 0.3576], ["N", 0.6667, 0.1667, 0.3576], ["N", 0.8333, 0.5, 0.3576], ["N", 0.0, 0.8333, 0.3576], ["N", 1.0, 0.3333, 0.3576], ["H", 0.3333, 1.0, 0.3362], ["H", 0.1667, 0.1667, 0.3362], ["H", 0.3333, 0.5, 0.3362], ["H", 0.5, 0.8333, 0.3362], ["H", 0.6667, 0.6667, 0.3362], ["H", 0.6667, 0.1667, 0.3362], ["H", 0.8333, 0.5, 0.3362], ["H", 0.0, 0.8333, 0.3362], ["H", 1.0, 0.3333, 0.3362], ["Ga", 0.9971, 0.5022, 0.0069], ["Ga", 0.1694, 0.8446, 0.9993], ["Ga", 0.985, 0.9908, 0.0004], ["Ga", 0.1651, 0.3354, 0.9969], ["Ga", 0.34, 0.6684, 0.0057], ["Ga", 0.3318, 0.1695, 0.9991], ["Ga", 0.5093, 0.5035, 0.9983], ["Ga", 0.6967, 0.8401, 0.9984], ["Ga", 0.498, 0.0027, 0.9972], ["Ga", 0.661, 0.3301, 0.0023], ["Ga", 0.8392, 0.6674, 0.0008], ["Ga", 0.833, 0.171, 0.9966], ["N", 0.1704, 0.672, 0.0114], ["N", 0.336, 0.0037, 0.0136], ["N", 0.1588, 0.1646, 0.0113], ["N", 0.3363, 0.499, 0.0124], ["N", 0.5109, 0.8365, 0.0096], ["N", 0.4962, 0.3347, 0.0142], ["N", 0.6714, 0.6665, 0.0137], ["N", 0.834, 0.0132, 0.0156], ["N", 0.6648, 0.1638, 0.013], ["N", 0.8299, 0.4964, 0.0157], ["N", 0.0031, 0.8337, 0.015], ["N", 0.0019, 0.3369, 0.0128], ["Ga", 0.1672, 0.6691, 0.0556], ["Ga", 0.3345, 0.0015, 0.0542], ["Ga", 0.1653, 0.1658, 0.0533], ["Ga", 0.3338, 0.4973, 0.0544], ["Ga", 0.5048, 0.8371, 0.0539], ["Ga", 0.499, 0.3333, 0.0547], ["Ga", 0.6668, 0.6665, 0.0544], ["Ga", 0.8336, 0.002, 0.0552], ["Ga", 0.6672, 0.1658, 0.0539], ["Ga", 0.8311, 0.4995, 0.0562], ["Ga", 0.0002, 0.8337, 0.0551], ["Ga", 0.9996, 0.3305, 0.0545], ["N", 0.0, 0.5, 0.068], ["N", 0.1667, 0.8333, 0.068], ["N", 0.0, 0.0, 0.068], ["N", 0.1667, 0.3333, 0.068], ["N", 0.3333, 0.6667, 0.068], ["N", 0.3333, 0.1667, 0.068], ["N", 0.5, 0.5, 0.068], ["N", 0.6667, 0.8333, 0.068], ["N", 0.5, 0.0, 0.068], ["N", 0.6667, 0.3333, 0.068], ["N", 0.8333, 0.6667, 0.068], ["N", 0.8333, 0.1667, 0.068], ["Ga", 0.0, 0.5, 0.1091], ["Ga", 0.1667, 0.8333, 0.1091], ["Ga", 0.0, 0.0, 0.1091], ["Ga", 0.1667, 0.3333, 0.1091], ["Ga", 0.3333, 0.6667, 0.1091], ["Ga", 0.3333, 0.1667, 0.1091], ["Ga", 0.5, 0.5, 0.1091], ["Ga", 0.6667, 0.8333, 0.1091], ["Ga", 0.5, 0.0, 0.1091], ["Ga", 0.6667, 0.3333, 0.1091], ["Ga", 0.8333, 0.6667, 0.1091], ["Ga", 0.8333, 0.1667, 0.1091], ["N", 0.1667, 0.6667, 0.1225], ["N", 0.3333, 1.0, 0.1225], ["N", 0.1667, 0.1667, 0.1225], ["N", 0.3333, 0.5, 0.1225], ["N", 0.5, 0.8333, 0.1225], ["N", 0.5, 0.3333, 0.1225], ["N", 0.6667, 0.6667, 0.1225], ["N", 0.8333, 1.0, 0.1225], ["N", 0.6667, 0.1667, 0.1225], ["N", 0.8333, 0.5, 0.1225], ["N", 0.0, 0.8333, 0.1225], ["N", 1.0, 0.3333, 0.1225], ["Ga", 0.1667, 0.6667, 0.1636], ["Ga", 0.3333, 1.0, 0.1636], ["Ga", 0.1667, 0.1667, 0.1636], ["Ga", 0.3333, 0.5, 0.1636], ["Ga", 0.5, 0.8333, 0.1636], ["Ga", 0.5, 0.3333, 0.1636], ["Ga", 0.6667, 0.6667, 0.1636], ["Ga", 0.8333, 1.0, 0.1636], ["Ga", 0.6667, 0.1667, 0.1636], ["Ga", 0.8333, 0.5, 0.1636], ["Ga", 0.0, 0.8333, 0.1636], ["Ga", 1.0, 0.3333, 0.1636], ["N", 0.0, 0.5, 0.177], ["N", 0.1667, 0.8333, 0.177], ["N", 0.0, 0.0, 0.177], ["N", 0.1667, 0.3333, 0.177], ["N", 0.3333, 0.6667, 0.177], ["N", 0.3333, 0.1667, 0.177], ["N", 0.5, 0.5, 0.177], ["N", 0.6667, 0.8333, 0.177], ["N", 0.5, 0.0, 0.177], ["N", 0.6667, 0.3333, 0.177], ["N", 0.8333, 0.6667, 0.177], ["N", 0.8333, 0.1667, 0.177], ["Ga", 0.0, 0.5, 0.2181], ["Ga", 0.1667, 0.8333, 0.2181], ["Ga", 0.0, 0.0, 0.2181], ["Ga", 0.1667, 0.3333, 0.2181], ["Ga", 0.3333, 0.6667, 0.2181], ["Ga", 0.3333, 0.1667, 0.2181], ["Ga", 0.5, 0.5, 0.2181], ["Ga", 0.6667, 0.8333, 0.2181], ["Ga", 0.5, 0.0, 0.2181], ["Ga", 0.6667, 0.3333, 0.2181], ["Ga", 0.8333, 0.6667, 0.2181], ["Ga", 0.8333, 0.1667, 0.2181], ["N", 0.1667, 0.6667, 0.2316], ["N", 0.3333, 1.0, 0.2316], ["N", 0.1667, 0.1667, 0.2316], ["N", 0.3333, 0.5, 0.2316], ["N", 0.5, 0.8333, 0.2316], ["N", 0.5, 0.3333, 0.2316], ["N", 0.6667, 0.6667, 0.2316], ["N", 0.8333, 1.0, 0.2316], ["N", 0.6667, 0.1667, 0.2316], ["N", 0.8333, 0.5, 0.2316], ["N", 0.0, 0.8333, 0.2316], ["N", 1.0, 0.3333, 0.2316], ["H", 0.3333, 1.0, 0.253], ["H", 0.1667, 0.1667, 0.253], ["H", 0.3333, 0.5, 0.253], ["H", 0.5, 0.8333, 0.253], ["H", 0.6667, 0.6667, 0.253], ["H", 0.6667, 0.1667, 0.253], ["H", 0.8333, 0.5, 0.253], ["H", 0.0, 0.8333, 0.253], ["H", 1.0, 0.3333, 0.253], ["O", 0.0948, 0.0334, 0.8602], ["O", 0.4329, 0.2213, 0.8428], ["O", 0.6915, 0.8358, 0.6278], ["O", 0.8866, 0.6298, 0.9655], ["O", 0.3689, 0.8236, 0.7387], ["Y", 0.1965, 0.4126, 0.7907], ["O", 0.8387, 0.9394, 0.68], ["O", 0.1629, 0.0141, 0.6876], ["N", 0.2961, 0.2677, 0.7821], ["O", 0.7435, 0.0939, 0.746], ["O", 0.5434, 0.1176, 0.7136], ["Y", 0.5322, 0.5738, 0.715], ["Y", 0.1502, 0.7148, 0.8159], ["Sc", 0.1769, 0.7167, 0.6472], ["N", 0.7279, 0.2668, 0.8466], ["Sc", 0.1204, 0.1546, 0.8924], ["Y", 0.2145, 0.4859, 0.8634], ["O", 0.4455, 0.3501, 0.6954], ["O", 0.6003, 0.227, 0.7875], ["O", 0.0252, 0.7293, 0.7849], ["Y", 0.6598, 0.9795, 0.7062], ["N", 0.8383, 0.1832, 0.9569], ["O", 0.6378, 0.6446, 0.6725], ["Sc", 0.9838, 0.9559, 0.7096], ["N", 0.6364, 0.476, 0.741], ["Y", 0.8962, 0.4832, 0.8695], ["Y", 0.1223, 0.9422, 0.7699], ["N", 0.7718, 0.348, 0.909], ["O", 0.3169, 0.6717, 0.628], ["Sc", 0.8035, 0.7707, 0.6496], ["O", 0.7144, 0.7598, 0.8493], ["O", 0.1996, 0.3324, 0.834], ["N", 0.8485, 0.8764, 0.97], ["O", 0.3165, 0.6411, 0.8092], ["O", 0.426, 0.6675, 0.8718], ["Y", 0.8396, 0.006, 0.9335], ["O", 0.7761, 0.6089, 0.6272], ["O", 0.3075, 0.0579, 0.7424], ["O", 0.9773, 0.8055, 0.7332], ["N", 0.0327, 0.5053, 0.6346], ["O", 0.43, 0.5007, 0.6271], ["Y", 0.6438, 0.7008, 0.8911], ["Y", 0.0534, 0.8485, 0.8832], ["Sc", 0.6153, 0.3272, 0.7121], ["O", 0.2708, 0.961, 0.8084], ["O", 0.2417, 0.8744, 0.9032], ["Sc", 0.89, 0.0616, 0.771], ["O", 0.6715, 0.3452, 0.6689], ["O", 0.0765, 0.5188, 0.892], ["O", 0.555, 0.4692, 0.9032], ["N", 0.6806, 0.0839, 0.6186], ["O", 0.5368, 0.5166, 0.9602], ["O", 0.9484, 0.9462, 0.7944], ["Y", 0.4803, 0.7306, 0.7669], ["Y", 0.5228, 0.271, 0.884], ["Y", 0.5522, 0.4287, 0.7837], ["Y", 0.8849, 0.5867, 0.7496], ["Y", 0.5413, 0.4244, 0.6525], ["N", 0.3414, 0.5099, 0.7469], ["Y", 0.2748, 0.2517, 0.7362], ["O", 0.0713, 0.3957, 0.6928], ["Y", 0.2335, 0.1574, 0.8248], ["O", 0.6518, 0.3258, 0.9641], ["Y", 0.7285, 0.124, 0.88], ["O", 0.1761, 0.3702, 0.9588], ["O", 0.7778, 0.5178, 0.7962], ["O", 0.5327, 0.9494, 0.8552], ["N", 0.029, 0.1145, 0.7377], ["Y", 0.7216, 0.5, 0.9355], ["Y", 0.5685, 0.1216, 0.6539], ["O", 0.8294, 0.407, 0.7174], ["Y", 0.8923, 0.4092, 0.6729], ["Sc", 0.6617, 0.1836, 0.9414], ["Y", 0.1866, 0.071, 0.6448], ["O", 0.3587, 0.5772, 0.6841], ["O", 0.9589, 0.259, 0.783], ["Y", 0.5326, 0.7714, 0.8309], ["O", 0.8563, 0.7032, 0.9091], ["N", 0.4718, 0.9093, 0.6736], ["Y", 0.3554, 0.3646, 0.9353], ["O", 0.2106, 0.3653, 0.9012], ["O", 0.4767, 0.0137, 0.9587], ["Y", 0.4992, 0.7387, 0.6548], ["O", 0.1075, 0.2455, 0.6301], ["O", 0.1632, 0.8829, 0.9617], ["N", 0.6515, 0.8963, 0.9074], ["O", 0.0292, 0.9855, 0.9184], ["Y", 0.9428, 0.298, 0.7331], ["O", 0.5428, 0.9258, 0.7944], ["O", 0.5294, 0.0922, 0.9046], ["Y", 0.3104, 0.9291, 0.7048], ["Y", 0.4362, 0.8566, 0.8962], ["Y", 0.8307, 0.3486, 0.8059], ["Y", 0.8322, 0.7316, 0.8146], ["Y", 0.0177, 0.3592, 0.9258], ["O", 0.9807, 0.7046, 0.8471], ["Y", 0.5063, 0.0861, 0.8249], ["O", 0.6188, 0.792, 0.7299], ["O", 0.9374, 0.1716, 0.8985], ["O", 0.0519, 0.5071, 0.7519], ["Y", 0.5107, 0.0512, 0.7591], ["Y", 0.2029, 0.4472, 0.6524], ["O", 0.1688, 0.8693, 0.6274], ["Sc", 0.3185, 0.0289, 0.9353], ["O", 0.7904, 0.1729, 0.6754], ["O", 0.3187, 0.1817, 0.9062], ["N", 0.4117, 0.1912, 0.6308], ["O", 0.3308, 0.186, 0.961], ["Sc", 0.9693, 0.817, 0.9468], ["O", 0.0323, 0.489, 0.8311], ["O", 0.1545, 0.709, 0.6881], ["Y", 0.8562, 0.0755, 0.6435], ["O", 0.9691, 0.9578, 0.6275], ["O", 0.6026, 0.661, 0.7961], ["Y", 0.2263, 0.5954, 0.7193]]}, "structure_after_r2scan": {"lattice_angstrom": [[9.567, 5.524, 0.0], [-9.567, 5.524, 0.0], [0.0, 0.0, 47.623]], "sites_fractional": [["Ga", 0.0049, 0.4974, 0.5951], ["Ga", 0.1694, 0.8386, 0.5886], ["Ga", 0.9951, 0.9891, 0.5886], ["Ga", 0.1532, 0.3109, 0.5908], ["Ga", 0.3278, 0.6635, 0.5888], ["Ga", 0.3573, 0.1705, 0.5924], ["Ga", 0.4866, 0.5026, 0.5899], ["Ga", 0.6701, 0.8327, 0.589], ["Ga", 0.5231, 0.0087, 0.5899], ["Ga", 0.6663, 0.3364, 0.5821], ["Ga", 0.8263, 0.6559, 0.5901], ["Ga", 0.8131, 0.1631, 0.5871], ["N", 0.1632, 0.6666, 0.5766], ["N", 0.3455, 0.0002, 0.5767], ["N", 0.1724, 0.1555, 0.5775], ["N", 0.3158, 0.4898, 0.5758], ["N", 0.5011, 0.83, 0.5766], ["N", 0.5017, 0.3431, 0.5753], ["N", 0.6616, 0.6624, 0.5759], ["N", 0.8343, 0.0014, 0.5755], ["N", 0.6614, 0.1735, 0.5702], ["N", 0.8402, 0.4978, 0.5765], ["N", 0.9945, 0.824, 0.5755], ["N", 0.9934, 0.3261, 0.5776], ["Ga", 0.1656, 0.6664, 0.5355], ["Ga", 0.3358, 0.0007, 0.5356], ["Ga", 0.1681, 0.1654, 0.5358], ["Ga", 0.3304, 0.4984, 0.535], ["Ga", 0.5, 0.8331, 0.5351], ["Ga", 0.4983, 0.3344, 0.5341], ["Ga", 0.6658, 0.6659, 0.535], ["Ga", 0.8337, 0.0001, 0.5346], ["Ga", 0.6658, 0.1663, 0.5314], ["Ga", 0.8368, 0.5015, 0.5348], ["Ga", 0.9992, 0.8319, 0.5348], ["Ga", 0.9998, 0.3336, 0.5359], ["N", 0.0, 0.5, 0.5212], ["N", 0.1667, 0.8333, 0.5212], ["N", 0.0, 0.0, 0.5212], ["N", 0.1667, 0.3333, 0.5212], ["N", 0.3333, 0.6667, 0.5212], ["N", 0.3333, 0.1667, 0.5212], ["N", 0.5, 0.5, 0.5212], ["N", 0.6667, 0.8333, 0.5212], ["N", 0.5, 0.0, 0.5212], ["N", 0.6667, 0.3333, 0.5212], ["N", 0.8333, 0.6667, 0.5212], ["N", 0.8333, 0.1667, 0.5212], ["Ga", 0.0, 0.5, 0.4801], ["Ga", 0.1667, 0.8333, 0.4801], ["Ga", 0.0, 0.0, 0.4801], ["Ga", 0.1667, 0.3333, 0.4801], ["Ga", 0.3333, 0.6667, 0.4801], ["Ga", 0.3333, 0.1667, 0.4801], ["Ga", 0.5, 0.5, 0.4801], ["Ga", 0.6667, 0.8333, 0.4801], ["Ga", 0.5, 0.0, 0.4801], ["Ga", 0.6667, 0.3333, 0.4801], ["Ga", 0.8333, 0.6667, 0.4801], ["Ga", 0.8333, 0.1667, 0.4801], ["N", 0.1667, 0.6667, 0.4666], ["N", 0.3333, 1.0, 0.4666], ["N", 0.1667, 0.1667, 0.4666], ["N", 0.3333, 0.5, 0.4666], ["N", 0.5, 0.8333, 0.4666], ["N", 0.5, 0.3333, 0.4666], ["N", 0.6667, 0.6667, 0.4666], ["N", 0.8333, 1.0, 0.4666], ["N", 0.6667, 0.1667, 0.4666], ["N", 0.8333, 0.5, 0.4666], ["N", 0.0, 0.8333, 0.4666], ["N", 1.0, 0.3333, 0.4666], ["Ga", 0.1667, 0.6667, 0.4256], ["Ga", 0.3333, 1.0, 0.4256], ["Ga", 0.1667, 0.1667, 0.4256], ["Ga", 0.3333, 0.5, 0.4256], ["Ga", 0.5, 0.8333, 0.4256], ["Ga", 0.5, 0.3333, 0.4256], ["Ga", 0.6667, 0.6667, 0.4256], ["Ga", 0.8333, 1.0, 0.4256], ["Ga", 0.6667, 0.1667, 0.4256], ["Ga", 0.8333, 0.5, 0.4256], ["Ga", 0.0, 0.8333, 0.4256], ["Ga", 1.0, 0.3333, 0.4256], ["N", 0.0, 0.5, 0.4121], ["N", 0.1667, 0.8333, 0.4121], ["N", 0.0, 0.0, 0.4121], ["N", 0.1667, 0.3333, 0.4121], ["N", 0.3333, 0.6667, 0.4121], ["N", 0.3333, 0.1667, 0.4121], ["N", 0.5, 0.5, 0.4121], ["N", 0.6667, 0.8333, 0.4121], ["N", 0.5, 0.0, 0.4121], ["N", 0.6667, 0.3333, 0.4121], ["N", 0.8333, 0.6667, 0.4121], ["N", 0.8333, 0.1667, 0.4121], ["Ga", 0.0, 0.5, 0.371], ["Ga", 0.1667, 0.8333, 0.371], ["Ga", 0.0, 0.0, 0.371], ["Ga", 0.1667, 0.3333, 0.371], ["Ga", 0.3333, 0.6667, 0.371], ["Ga", 0.3333, 0.1667, 0.371], ["Ga", 0.5, 0.5, 0.371], ["Ga", 0.6667, 0.8333, 0.371], ["Ga", 0.5, 0.0, 0.371], ["Ga", 0.6667, 0.3333, 0.371], ["Ga", 0.8333, 0.6667, 0.371], ["Ga", 0.8333, 0.1667, 0.371], ["N", 0.1667, 0.6667, 0.3576], ["N", 0.3333, 1.0, 0.3576], ["N", 0.1667, 0.1667, 0.3576], ["N", 0.3333, 0.5, 0.3576], ["N", 0.5, 0.8333, 0.3576], ["N", 0.5, 0.3333, 0.3576], ["N", 0.6667, 0.6667, 0.3576], ["N", 0.8333, 1.0, 0.3576], ["N", 0.6667, 0.1667, 0.3576], ["N", 0.8333, 0.5, 0.3576], ["N", 0.0, 0.8333, 0.3576], ["N", 1.0, 0.3333, 0.3576], ["H", 0.3333, 1.0, 0.3362], ["H", 0.1667, 0.1667, 0.3362], ["H", 0.3333, 0.5, 0.3362], ["H", 0.5, 0.8333, 0.3362], ["H", 0.6667, 0.6667, 0.3362], ["H", 0.6667, 0.1667, 0.3362], ["H", 0.8333, 0.5, 0.3362], ["H", 0.0, 0.8333, 0.3362], ["H", 1.0, 0.3333, 0.3362], ["Ga", 0.9966, 0.5032, 0.0059], ["Ga", 0.1703, 0.8461, 0.9992], ["Ga", 0.9855, 0.9919, 0.0002], ["Ga", 0.1656, 0.3366, 0.9967], ["Ga", 0.34, 0.6685, 0.0054], ["Ga", 0.3321, 0.1701, 0.9988], ["Ga", 0.5096, 0.5042, 0.9981], ["Ga", 0.6977, 0.8406, 0.9981], ["Ga", 0.4987, 0.0039, 0.9972], ["Ga", 0.6612, 0.3308, 0.0018], ["Ga", 0.8398, 0.6681, 0.0005], ["Ga", 0.8335, 0.1713, 0.9964], ["N", 0.1706, 0.6728, 0.0116], ["N", 0.3366, 0.005, 0.0136], ["N", 0.1595, 0.1657, 0.0113], ["N", 0.3369, 0.4999, 0.0125], ["N", 0.511, 0.837, 0.0098], ["N", 0.4967, 0.3352, 0.0141], ["N", 0.6722, 0.6672, 0.0137], ["N", 0.8344, 0.0133, 0.0156], ["N", 0.6656, 0.1651, 0.0131], ["N", 0.8297, 0.4968, 0.0156], ["N", 0.0037, 0.8344, 0.015], ["N", 0.0024, 0.3383, 0.0127], ["Ga", 0.1671, 0.6691, 0.0551], ["Ga", 0.3345, 0.0018, 0.054], ["Ga", 0.1652, 0.1658, 0.053], ["Ga", 0.3339, 0.4974, 0.0542], ["Ga", 0.5051, 0.8373, 0.0535], ["Ga", 0.499, 0.3333, 0.0543], ["Ga", 0.667, 0.6666, 0.0542], ["Ga", 0.8336, 0.0021, 0.055], ["Ga", 0.6672, 0.1659, 0.0536], ["Ga", 0.831, 0.4995, 0.0558], ["Ga", 0.0003, 0.8338, 0.0549], ["Ga", 0.9996, 0.3309, 0.0541], ["N", 0.0, 0.5, 0.068], ["N", 0.1667, 0.8333, 0.068], ["N", 0.0, 0.0, 0.068], ["N", 0.1667, 0.3333, 0.068], ["N", 0.3333, 0.6667, 0.068], ["N", 0.3333, 0.1667, 0.068], ["N", 0.5, 0.5, 0.068], ["N", 0.6667, 0.8333, 0.068], ["N", 0.5, 0.0, 0.068], ["N", 0.6667, 0.3333, 0.068], ["N", 0.8333, 0.6667, 0.068], ["N", 0.8333, 0.1667, 0.068], ["Ga", 0.0, 0.5, 0.1091], ["Ga", 0.1667, 0.8333, 0.1091], ["Ga", 0.0, 0.0, 0.1091], ["Ga", 0.1667, 0.3333, 0.1091], ["Ga", 0.3333, 0.6667, 0.1091], ["Ga", 0.3333, 0.1667, 0.1091], ["Ga", 0.5, 0.5, 0.1091], ["Ga", 0.6667, 0.8333, 0.1091], ["Ga", 0.5, 0.0, 0.1091], ["Ga", 0.6667, 0.3333, 0.1091], ["Ga", 0.8333, 0.6667, 0.1091], ["Ga", 0.8333, 0.1667, 0.1091], ["N", 0.1667, 0.6667, 0.1225], ["N", 0.3333, 1.0, 0.1225], ["N", 0.1667, 0.1667, 0.1225], ["N", 0.3333, 0.5, 0.1225], ["N", 0.5, 0.8333, 0.1225], ["N", 0.5, 0.3333, 0.1225], ["N", 0.6667, 0.6667, 0.1225], ["N", 0.8333, 1.0, 0.1225], ["N", 0.6667, 0.1667, 0.1225], ["N", 0.8333, 0.5, 0.1225], ["N", 0.0, 0.8333, 0.1225], ["N", 1.0, 0.3333, 0.1225], ["Ga", 0.1667, 0.6667, 0.1636], ["Ga", 0.3333, 1.0, 0.1636], ["Ga", 0.1667, 0.1667, 0.1636], ["Ga", 0.3333, 0.5, 0.1636], ["Ga", 0.5, 0.8333, 0.1636], ["Ga", 0.5, 0.3333, 0.1636], ["Ga", 0.6667, 0.6667, 0.1636], ["Ga", 0.8333, 1.0, 0.1636], ["Ga", 0.6667, 0.1667, 0.1636], ["Ga", 0.8333, 0.5, 0.1636], ["Ga", 0.0, 0.8333, 0.1636], ["Ga", 1.0, 0.3333, 0.1636], ["N", 0.0, 0.5, 0.177], ["N", 0.1667, 0.8333, 0.177], ["N", 0.0, 0.0, 0.177], ["N", 0.1667, 0.3333, 0.177], ["N", 0.3333, 0.6667, 0.177], ["N", 0.3333, 0.1667, 0.177], ["N", 0.5, 0.5, 0.177], ["N", 0.6667, 0.8333, 0.177], ["N", 0.5, 0.0, 0.177], ["N", 0.6667, 0.3333, 0.177], ["N", 0.8333, 0.6667, 0.177], ["N", 0.8333, 0.1667, 0.177], ["Ga", 0.0, 0.5, 0.2181], ["Ga", 0.1667, 0.8333, 0.2181], ["Ga", 0.0, 0.0, 0.2181], ["Ga", 0.1667, 0.3333, 0.2181], ["Ga", 0.3333, 0.6667, 0.2181], ["Ga", 0.3333, 0.1667, 0.2181], ["Ga", 0.5, 0.5, 0.2181], ["Ga", 0.6667, 0.8333, 0.2181], ["Ga", 0.5, 0.0, 0.2181], ["Ga", 0.6667, 0.3333, 0.2181], ["Ga", 0.8333, 0.6667, 0.2181], ["Ga", 0.8333, 0.1667, 0.2181], ["N", 0.1667, 0.6667, 0.2316], ["N", 0.3333, 1.0, 0.2316], ["N", 0.1667, 0.1667, 0.2316], ["N", 0.3333, 0.5, 0.2316], ["N", 0.5, 0.8333, 0.2316], ["N", 0.5, 0.3333, 0.2316], ["N", 0.6667, 0.6667, 0.2316], ["N", 0.8333, 1.0, 0.2316], ["N", 0.6667, 0.1667, 0.2316], ["N", 0.8333, 0.5, 0.2316], ["N", 0.0, 0.8333, 0.2316], ["N", 1.0, 0.3333, 0.2316], ["H", 0.3333, 1.0, 0.253], ["H", 0.1667, 0.1667, 0.253], ["H", 0.3333, 0.5, 0.253], ["H", 0.5, 0.8333, 0.253], ["H", 0.6667, 0.6667, 0.253], ["H", 0.6667, 0.1667, 0.253], ["H", 0.8333, 0.5, 0.253], ["H", 0.0, 0.8333, 0.253], ["H", 1.0, 0.3333, 0.253], ["O", 0.0979, 0.0306, 0.8602], ["O", 0.4388, 0.2225, 0.8422], ["O", 0.6922, 0.8344, 0.628], ["O", 0.8888, 0.6298, 0.9656], ["O", 0.3705, 0.8184, 0.7391], ["Y", 0.1992, 0.407, 0.791], ["O", 0.8399, 0.9356, 0.6803], ["O", 0.1651, 0.0082, 0.6873], ["N", 0.2966, 0.2619, 0.7824], ["O", 0.7453, 0.0889, 0.7459], ["O", 0.5452, 0.1122, 0.713], ["Y", 0.5317, 0.5676, 0.7155], ["Y", 0.1501, 0.7107, 0.8158], ["Sc", 0.1805, 0.7152, 0.6476], ["N", 0.7306, 0.261, 0.8462], ["Sc", 0.1231, 0.154, 0.8918], ["Y", 0.218, 0.4859, 0.8622], ["O", 0.4462, 0.3453, 0.6957], ["O", 0.6025, 0.2218, 0.7873], ["O", 0.0244, 0.7265, 0.7852], ["Y", 0.6621, 0.9738, 0.7063], ["N", 0.8392, 0.1822, 0.9569], ["O", 0.6399, 0.641, 0.673], ["Sc", 0.9876, 0.9517, 0.7095], ["N", 0.6361, 0.4697, 0.7416], ["Y", 0.8975, 0.4788, 0.8682], ["Y", 0.1246, 0.9392, 0.7703], ["N", 0.772, 0.345, 0.9085], ["O", 0.3189, 0.6686, 0.6281], ["Sc", 0.8047, 0.7694, 0.65], ["O", 0.7169, 0.7566, 0.8499], ["O", 0.2003, 0.3262, 0.8348], ["N", 0.8509, 0.877, 0.9701], ["O", 0.3164, 0.6332, 0.8116], ["O", 0.4292, 0.6667, 0.8726], ["Y", 0.8413, 0.0054, 0.9333], ["O", 0.783, 0.6108, 0.6274], ["O", 0.3112, 0.0533, 0.7426], ["O", 0.9848, 0.8029, 0.733], ["N", 0.0348, 0.5044, 0.6346], ["O", 0.4357, 0.5018, 0.6272], ["Y", 0.6425, 0.6989, 0.8914], ["Y", 0.0524, 0.8453, 0.8828], ["Sc", 0.6173, 0.3234, 0.7123], ["O", 0.2709, 0.9559, 0.809], ["O", 0.2399, 0.8719, 0.9035], ["Sc", 0.8937, 0.058, 0.7703], ["O", 0.6742, 0.3448, 0.6693], ["O", 0.0776, 0.5153, 0.8908], ["O", 0.5569, 0.4676, 0.9033], ["N", 0.6838, 0.0868, 0.6192], ["O", 0.5369, 0.5183, 0.9602], ["O", 0.9456, 0.939, 0.7937], ["Y", 0.4836, 0.7247, 0.7672], ["Y", 0.5257, 0.2705, 0.8835], ["Y", 0.5545, 0.42, 0.7844], ["Y", 0.8877, 0.5836, 0.7498], ["Y", 0.5403, 0.42, 0.6534], ["N", 0.3422, 0.5067, 0.7474], ["Y", 0.2786, 0.2471, 0.7367], ["O", 0.0718, 0.3937, 0.6929], ["Y", 0.237, 0.1537, 0.8248], ["O", 0.6539, 0.3266, 0.9638], ["Y", 0.7287, 0.1207, 0.8799], ["O", 0.1787, 0.3746, 0.9589], ["O", 0.78, 0.5127, 0.7966], ["O", 0.5334, 0.9467, 0.8556], ["N", 0.0327, 0.1098, 0.7373], ["Y", 0.7249, 0.5001, 0.9347], ["Y", 0.5716, 0.1194, 0.6551], ["O", 0.8303, 0.4035, 0.7176], ["Y", 0.894, 0.4085, 0.6732], ["Sc", 0.6634, 0.184, 0.941], ["Y", 0.1879, 0.0661, 0.6449], ["O", 0.3587, 0.5714, 0.6843], ["O", 0.9624, 0.2542, 0.7828], ["Y", 0.5343, 0.7684, 0.8312], ["O", 0.8562, 0.7051, 0.9096], ["N", 0.4721, 0.9036, 0.6734], ["Y", 0.3574, 0.3651, 0.9347], ["O", 0.2118, 0.3649, 0.901], ["O", 0.4778, 0.0154, 0.959], ["Y", 0.4996, 0.732, 0.6551], ["O", 0.1094, 0.2453, 0.6299], ["O", 0.1653, 0.8826, 0.9617], ["N", 0.6502, 0.8941, 0.9086], ["O", 0.0342, 0.9865, 0.9184], ["Y", 0.944, 0.2944, 0.7329], ["O", 0.542, 0.9197, 0.7947], ["O", 0.5253, 0.0892, 0.905], ["Y", 0.3111, 0.9242, 0.7054], ["Y", 0.4359, 0.8543, 0.8962], ["Y", 0.8327, 0.3426, 0.8052], ["Y", 0.8316, 0.7267, 0.8143], ["Y", 0.0212, 0.3592, 0.9247], ["O", 0.9819, 0.6999, 0.8471], ["Y", 0.5091, 0.0827, 0.8246], ["O", 0.6198, 0.7863, 0.7301], ["O", 0.9379, 0.1688, 0.8984], ["O", 0.0517, 0.5037, 0.7522], ["Y", 0.5129, 0.0451, 0.7588], ["Y", 0.2018, 0.4444, 0.6529], ["O", 0.1702, 0.8656, 0.6274], ["Sc", 0.3214, 0.0301, 0.9345], ["O", 0.7921, 0.1701, 0.676], ["O", 0.322, 0.1835, 0.9058], ["N", 0.4143, 0.1889, 0.6309], ["O", 0.3303, 0.1862, 0.9608], ["Sc", 0.9719, 0.8178, 0.9463], ["O", 0.0319, 0.4842, 0.8303], ["O", 0.1553, 0.7048, 0.6882], ["Y", 0.8567, 0.0729, 0.644], ["O", 0.9701, 0.9563, 0.6276], ["O", 0.6032, 0.6548, 0.7968], ["Y", 0.228, 0.5914, 0.7199]]}, "definitions": "The barrier for holes is the channel's valence edge less the insulator's, and that for electrons is the insulator's conduction edge less the channel's. By our own rule, the glass's valence edge passes over one filled level for every 20 anions, which in oxides usually puts it 0.2 to 0.7 eV under the highest, and with nitrogen can put it further. Its conduction edge passes over up to as many empty levels that are spread over fewer than ten atoms.", "run_times": ["r²SCAN and HSE06 on the channel's crystal (4 atoms): 11 s on 16 vCPUs (Intel Xeon).", "melt, quench and vibrations of the glass with PET-MAD, 6 runs (104 atoms): 1,548 to 1,673 s each on 4 vCPUs (AMD EPYC).", "r²SCAN relaxation of the glass in the DFT code, 6 runs (104 atoms): 219 to 1,127 s each on 16 vCPUs (Intel Xeon).", "levels of the glass in the DFT code, once with HSE06 and twice with dielectric-dependent PBE0, 6 runs (104 atoms): 398 to 725 s each on 16 vCPUs (Intel Xeon).", "melt and quench of the insulator on the channel with PET-MAD, 10 runs (283 atoms): 1,204 to 2,532 s each on 16 vCPUs (AMD EPYC).", "r²SCAN relaxation of the stack in the DFT code, 10 runs (373 atoms): 457 to 1,214 s each on 16 vCPUs (Intel Xeon)."]}